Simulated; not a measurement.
{"formula": "Rb2Si3B2O10", "space_group": "Fdd2", "property": "refractive index and optical absorption", "method": {"name": "r²SCAN by independent particles, moved to HSE06's gap, without excitons, local fields, phonons or spin–orbit coupling", "program": "dft", "known_error": "In our tests on 54 crystals with direct gaps over 1.2 eV, it missed the refractive index measured below the gap by 3% on average, while Abbe numbers were about a quarter too high, and absorption near the edge was often only half the measured."}, "notes": ["The onsets share the error of HSE06's gap. In our tests on 19 crystals other than halides to which it gave over 6 eV, HSE06 missed the measured gap, mostly an edge of absorption, by 0.65 eV on average, and was usually too narrow.", "The remaining notes are on the crystal's structure and ground state.", "The gap in r²SCAN is typically 20 to 30% too narrow, by our tests."], "structure": {"cell": {"a": 16.408, "b": 17.732, "c": 6.085}, "sites": [["Rb", "16b", 0.0447, 0.196, 0], ["Si", "8a", 0, 0, 0.8996], ["Si", "16b", 0.0475, 0.086, 0.491], ["B", "16b", 0.0953, 0.4571, 0.7623], ["O", "16b", 0.0482, 0.417, 0.9297], ["O", "16b", 0.0571, 0.0531, 0.743], ["O", "16b", 0.0579, 0.4468, 0.5443], ["O", "16b", 0.0721, 0.1746, 0.4993], ["O", "16b", 0.104, 0.038, 0.322]], "relaxed_in": "r²SCAN", "starting_structure": "a guess, made by putting other elements into another crystal's structure, and relaxing or resizing it with learned potentials"}, "values": {"refractive_index_at_long_wavelengths": 1.56, "electronic_permittivity": 2.44, "refractive_index_at_589_nm": 1.57, "birefringence_at_long_wavelengths": 0.003, "birefringence_at_589_nm": 0.004, "abbe_number": 89, "onset_of_direct_absorption_at_1_per_μm_eV": 8.13, "onset_above_band_gap_eV": 0.82, "onset_of_direct_absorption_at_10_per_μm_eV": 9.0, "direct_absorption_at_589_nm_per_μm": 0, "efficiency_of_an_ideal_solar_cell_0.5_μm_thick_by_direct_absorption_percent": 0.0}, "ground_state": {"method": "r²SCAN", "program": "dft", "energy_above_hull_meV_per_atom": 0, "magnetic_order": "none"}, "notes_on_the_results": {"notes": ["Every transition is moved up by 1.09 eV, which makes the least direct gap 7.31 eV, as in HSE06. That is also its band gap.", "The transition across r²SCAN's least direct gap, at Γ, is forbidden or nearly so: its Kane energy 2|p|²/m is under 0.01 eV. The first transition at that point whose mean Kane energy is 1 eV or more lies 1.08 eV higher.", "Direct absorption that is under 1 per μm, but can still matter in a thick piece, begins at the least direct gap of 7.31 eV.", "Some polarisation reaches 1 per μm at 7.77 eV, and at 8.40 eV all of them do, a spread of 0.63 eV. By axis, it is first reached at 8.12 eV along a, 7.77 eV along b and 8.40 eV along c.", "Up to 14 eV, the mean ε₂, smoothed by 0.1 eV, has a peak of 2.4 at 12.1 eV."]}, "run_times": {"this_property": ["HSE06 single point with band energies (34 atoms, 3×3×3 k-mesh, bands at 5 k-points): 71 s on 16 vCPUs (Intel Xeon).", "r²SCAN single point with independent-particle optics (34 atoms, 45 k-points, 200 bands, k·p interpolation between the k-points): 4.0 min on 4 vCPUs (Intel Xeon).", "r²SCAN single point with independent-particle optics (34 atoms, 45 k-points, 1 k-point for the optics, 68 empty bands): 98 s on 4 vCPUs (Intel Xeon).", "Together these used 42 vCPU-minutes."]}}